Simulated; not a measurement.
{"formula": "Fe6Si", "space_group": "R-3m", "property": "surface energy and work function", "of": {"face": "(1 0 -1 7)", "termination": "Fe6Si, with Fe6Si at 2.01 Å beneath it as cut"}, "method": {"name": "r²SCAN on a slab", "program": "dft", "known_error": "In our r²SCAN tests on four faces of Fe and Ni, work functions were 0.25 to 1.0 eV too low, and Fe's mean surface energy matched measurement; other magnets' are untested."}, "notes": ["The slab was started in the crystal's magnetic order, and no other was tried at the face.", "The surface stress is rough: in our test on one face of a metal, it went from 0.8 to 1.9 N/m with the mesh and the thickness.", "The moments are sizes, for each element's outermost atoms, however deep those lie. Each is within a sphere whose radius is about 0.4 of its atom's shortest bond, so a change in that bond at the face changes the value by that alone.", "The cut breaks 49.9 Fe–Fe (2.43 to 2.86 Å) and 20.0 Fe–Si (2.47 to 2.82 Å) bonds per nm², for the two new faces together.", "The slab is bare and stoichiometric. A learned potential (PET-OMat) chose its cut and starting positions, from which r²SCAN relaxed it. A reconstruction may have been missed, and no other thickness was tried.", "The remaining notes are on the crystal's structure and ground state.", "r²SCAN puts the magnetic metals Cr, Fe and Co too low in energy beside many of their compounds, so one that has been made can seem unstable, most of all where that element is among its competing phases.", "r²SCAN can give a metal moments that are too large, or that the real one lacks, and can choose the wrong order."], "values": {"surface_energy_J_per_m2": 2.34, "work_function_eV": 4.73, "tensile_surface_stress_averaged_over_directions_N_per_m": 2.0, "outer_atoms_move_out_from_slab_middle_A": {"Fe": 0.0, "Si": -0.04}, "moment_within_spheres_of_topmost_atoms_μB": {"Fe": {"least": 2.69, "greatest": 2.99}}, "their_moment_within_spheres_in_the_crystal_μB": {"Fe": 2.6}}, "structure": {"cell": {"a": 4.026, "c": 17.177}, "sites": [["Fe", "6c", 0, 0, 0.1437], ["Fe", "6c", 0, 0, 0.285], ["Fe", "6c", 0, 0, 0.4267], ["Si", "3a", 0, 0, 0]], "relaxed_in": "r²SCAN", "starting_structure": "a guess, made by putting other elements into another crystal's structure, and relaxing or resizing it with learned potentials", "slab": {"atoms": 42, "thickness_A": 12.0, "surface_cell": {"a": 4.03, "b": 10.15, "gamma": 101.4}}}, "ground_state": {"method": "r²SCAN", "program": "dft", "energy_above_hull_meV_per_atom": 3, "magnetic_order": "ferromagnetic"}, "run_times": {"this_property": ["The learned potential PET-OMat, first guess at the structure, which DFT may not use (7 atoms): 9 s on 4 vCPUs (Intel Xeon).", "The learned potential PET-OMat, screening and relaxations of candidate slabs, 3 runs (at most 96 atoms): from 29 s (1 face) to 1.9 min (16 faces) on 16 vCPUs, summing to 3.0 min.", "r²SCAN relaxation in a fixed cell, 7 runs (spin-polarised, cell with vacuum): from 20 s (14 atoms, 81 k-points, 5 steps) to 6.5 min (56 atoms, 30 k-points, 5 steps) on 16 vCPUs, summing to 17 min.", "r²SCAN single point, 13 runs (spin-polarised): from 16 s (14 atoms, 196 k-points, cell with vacuum) to 6.3 min (56 atoms, 63 k-points, cell with vacuum) on 16 vCPUs, summing to 25 min.", "Together these used 12 vCPU-hours.", "These runs were for 7 cuts of its faces together."]}}